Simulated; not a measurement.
{"formula": "LaSbO4", "space_group": "P2_1/c", "property": "lattice thermal conductivity", "of": {"temperature_K": 300}, "method": {"name": "the phonons' Boltzmann equation with three-phonon, four-phonon and isotope scattering, and wave-like tunnelling between branches, on forces from r²SCAN", "program": "Our DFT code, phono3py 4.13 and FourPhonon 1.3, with our own scripts for the force constants", "known_error": "In our test of r²SCAN near 300 K on 44 crystals that are bonded in three dimensions, it lay typically 13% above single crystals' measured values and 50% above polycrystals', and one in ten was off by a factor of 2."}, "notes": ["The crystal is taken as perfectly ordered, and any mixing of its elements on one kind of site, as in a solid solution, would usually lower the conductivity, and greatly if their masses differ widely.", "The conductivity is a mean over directions, for the perfect lattice as it is at 0 K, whether or not that survives to this temperature.", "The force constants were fitted to the forces in 70 randomly displaced supercells, with Born charges found by perturbation theory in our DFT code with r²SCAN.", "The strongest bonds set the cubic forces' share, which says little of a loosely held atom.", "The carriers' medians are weighted by the heat that each mode carries, and that of the free path needn't be the product of the other two. These medians follow whichever modes still carry the heat, so more scattering can raise them.", "Branches are counted from the lowest at each wavevector.", "The phonons' mesh has 243 wavevectors, and a listed mode's share of the heat is that of all its equivalent wavevectors together. The modes nearest Γ also stand for the longer waves that the mesh misses, so their shares, and those of the lowest frequencies, depend on the mesh.", "Tunnelling between branches is in the conductivity, and is left out of the shares of the heat and of the medians.", "The grains' walls are taken to scatter every phonon. The values by axis within one grain have the bulk crystal's tunnelling.", "Wavevectors q are in the reciprocal axes of the conventional cell.", "The values leave out spin–orbit coupling.", "The remaining notes are on the crystal's structure and ground state.", "The gap in r²SCAN is typically 20 to 30% too narrow, by our tests."], "caution": "The crystal's structure or ground state is in some doubt; see the notes after the results.", "structure": {"cell": {"a": 5.421, "b": 5.095, "c": 13.672, "beta": 109.52}, "sites": [["La", "4e", 0.1553, 0.1994, 0.1638], ["Sb", "4e", 0.4189, 0.2485, 0.4306], ["O", "4e", 0.0877, 0.1244, 0.333], ["O", "4e", 0.2563, 0.5638, 0.4722], ["O", "4e", 0.3632, 0.0714, 0.5552], ["O", "4e", 0.4948, 0.1045, 0.8136]], "relaxed_in": "r²SCAN", "starting_structure": "a calculated one from the Materials Project"}, "values": {"conductivity_W_per_m_K": 2.8, "conductivity_by_axis_W_per_m_K": {"a": 3.0, "b": 2.8, "c": 2.4}, "principal_conductivities_W_per_m_K": [2.2, 2.8, 3.4], "isotopically_pure_conductivity_W_per_m_K": 2.8, "conductivity_in_100_nm_grains_W_per_m_K": 2.1, "conductivity_by_axis_within_one_100_nm_grain_W_per_m_K": {"a": 2.2, "b": 2.2, "c": 1.8}, "frequency_below_which_heat_is_carried_in_100_nm_grains_cm-1": {"50%": 66, "90%": 303}, "percent_of_heat_by_the_lowest_three_branches_in_100_nm_grains": 46, "lattice_thermal_diffusivity_mm2_per_s": 1.3, "isochoric_heat_capacity_MJ_per_m3_K": 2.16, "heat_carriers": {"median_free_path_nm": 19, "median_speed_km_per_s": 2.1, "median_lifetime_ps": 8.7, "percent_of_heat_capacity_that_carries_half_the_heat": 1.0}, "frequency_below_which_heat_is_carried_cm-1": {"50%": 50, "90%": 221}, "percent_of_heat_by_frequency_cm-1": {"0 to 50": 48, "50 to 100": 30, "100 to 150": 6, "150 to 200": 5, "200 to 250": 2, "250 to 300": 2, "300 to 350": 1, "350 to 400": 1, "400 to 450": 1, "over 450": 5}, "percent_of_heat_by_branch": {"1": 19, "2": 20, "3": 19, "4": 6, "5": 6, "6": 2, "7 to 72": 27}, "modes_that_carry_the_most_heat": [{"branch": 3, "at": "q = (1/9, 0, 0)", "equivalent_wavevectors": 2, "frequency_cm-1": 40, "speed_km_per_s": 5.5, "lifetime_ps": 35, "percent_of_heat": 6.7}, {"branch": 1, "at": "q = (1/9, 0, 0)", "equivalent_wavevectors": 2, "frequency_cm-1": 19, "speed_km_per_s": 2.7, "lifetime_ps": 75, "percent_of_heat": 3.5}, {"branch": 1, "at": "q = (1/9, 0, −1/3)", "equivalent_wavevectors": 2, "frequency_cm-1": 24, "speed_km_per_s": 2.9, "lifetime_ps": 48, "percent_of_heat": 3.1}, {"branch": 2, "at": "q = (0, 1/9, 0)", "equivalent_wavevectors": 2, "frequency_cm-1": 23, "speed_km_per_s": 3.0, "lifetime_ps": 44, "percent_of_heat": 2.7}, {"branch": 2, "at": "q = (1/9, 1/9, 0)", "equivalent_wavevectors": 4, "frequency_cm-1": 28, "speed_km_per_s": 2.6, "lifetime_ps": 34, "percent_of_heat": 2.6}, {"branch": 3, "at": "q = (0, 1/9, 0)", "equivalent_wavevectors": 2, "frequency_cm-1": 33, "speed_km_per_s": 3.5, "lifetime_ps": 29, "percent_of_heat": 2.3}, {"branch": 2, "at": "q = (0, 0, 1/3)", "equivalent_wavevectors": 2, "frequency_cm-1": 24, "speed_km_per_s": 2.3, "lifetime_ps": 49, "percent_of_heat": 2.1}, {"branch": 1, "at": "q = (1/9, 1/9, 0)", "equivalent_wavevectors": 4, "frequency_cm-1": 26, "speed_km_per_s": 2.1, "lifetime_ps": 33, "percent_of_heat": 1.8}], "heat_capacity_weighted_anharmonic_linewidth_percent_of_frequency": 1.7, "cubic_forces_at_classical_thermal_displacements_percent_of_harmonic": 14, "four_phonon_percent_of_heat_carrying_phonons_scattering": 7, "tunnelling_percent_of_conductivity": 11}, "ground_state": {"method": "r²SCAN", "program": "our DFT code", "energy_above_hull_meV_per_atom": 0, "magnetic_order": "none"}, "notes_on_the_results": {"notes": ["The direction of the lowest principal value lies 18° from c.", "The conductivity would be 7% higher without four-phonon scattering, and unchanged in the relaxation-time approximation.", "Our own correction for the longest sound waves, which phono3py's mesh samples poorly, gives 14% of the conductivity.", "Tunnelling isn't calculated again for the mean values without four-phonon scattering, with one isotope of each element and in grains, but is held at 0.30 W/(m K).", "By the fitted force constants, the lowest optical mode at Γ is 61 cm⁻¹, moving the atoms mostly along a, with 50% of its kinetic energy on Sb, 28% on La and 22% on O; and the lowest mode of the waves that double the cell, at q = (0, 0, 1/2), is 28 cm⁻¹, with 51% of its kinetic energy on La, 31% on Sb and 18% on O. Under 40 cm⁻¹ the fit can be off by tens of cm⁻¹, and can hide a weak instability.", "A separate calculation of its harmonic spectrum, by frozen waves, found no imaginary mode at its own wavevectors.", "The remaining notes are on the crystal's structure and ground state.", "Only estimates put some other structures of this formula higher, so one may still be lower. They rest partly on a stored DFT result in ABINIT's r²SCAN, shifted by a fit to the scale of our DFT code's r²SCAN, and partly on a structure that a learned potential relaxed, and DFT didn't."]}, "run_times": {"this_property": ["Drawing of randomly displaced supercells: 2 s on 4 vCPUs (Intel Xeon).", "Our DFT code, r²SCAN single point, 72 runs: from 10 s (72 atoms, 4 k-points) to 64 s (120 atoms, 2×2×2 k-mesh) on 16 vCPUs (AMD EPYC), summing to 22 min.", "Our DFT code, r²SCAN single point, 2 runs (72 atoms, 3 k-points): 37 to 39 s each on 4 vCPUs (AMD EPYC).", "Our DFT code, r²SCAN DFPT permittivity and Born charges with their ground state (24 atoms, 32 k-points, further k-points of its own for the field's response): 30 s on 16 vCPUs (AMD EPYC).", "phono3py and FourPhonon, phonon Boltzmann transport with three-phonon scattering and randomly sampled four-phonon processes, after a fit of force constants to given forces (24 atoms, 243 three-phonon q-points): 7.8 min on 16 vCPUs (AMD EPYC).", "Together these used 8.2 vCPU-hours."]}}